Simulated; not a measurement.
{"formula": "Na2HPO3·5H2O", "space_group": "Pmn2_1", "property": "infrared spectrum", "method": {"name": "r²SCAN+rVV10, from the harmonic vibrations at Γ and the Born charges, with the response to a field in r²SCAN", "program": "dft", "known_error": "In our tests of r²SCAN on 200 measured infrared and Raman lines of 41 crystals, half of the frequencies were within 1.6% and nine in ten within 7%, soft ones worst, but no intensity was compared with a measurement."}, "notes": ["By symmetry, the optical modes are 30A2, seen in Raman spectra alone; and 35A1 + 29B1 + 35B2, seen in both Raman and infrared spectra.", "Only a few kinds of bond are examined in naming a mode's motion, so it may also stretch others.", "The lines are at their harmonic, transverse frequencies. Stability away from Γ wasn't calculated. Intensities are areas, averaged over directions and for a mole of the formula as it's written. A relative one has the largest as 100, and is null where symmetry forbids the line. Brackets give the direction of the field that is absorbed. Only the main shares of the kinetic energy are given.", "Harmonic stretches of bonds to H lie several per cent above the real ones.", "The remaining notes are on the crystal's structure and ground state.", "The gap in r²SCAN+rVV10 is typically 20 to 30% too narrow, by our tests."], "values": {"infrared_active_lines": 99, "strongest_line_cm-1": 3460, "its_intensity_km_per_mol": 2608, "total_intensity_km_per_mol": 17556, "highest_polar_longitudinal_frequency_cm-1": 3603, "lines": [{"frequency_cm-1": 55, "symmetry": "A2", "relative_intensity": null, "raman_active": true, "kinetic_energy": "O 64%, Na 25%"}, {"frequency_cm-1": 79, "symmetry": "B2 (∥ b)", "relative_intensity": 0, "raman_active": true, "kinetic_energy": "Na 52%, O 44%"}, {"frequency_cm-1": 81, "symmetry": "A2", "relative_intensity": null, "raman_active": true, "kinetic_energy": "O 64%, P 18%"}, {"frequency_cm-1": 85, "symmetry": "A1 (∥ c)", "relative_intensity": 0, "raman_active": true, "kinetic_energy": "O 60%, Na 18%, P 16%"}, {"frequency_cm-1": 100, "symmetry": "A2", "relative_intensity": null, "raman_active": true, "kinetic_energy": "O 82%"}, {"frequency_cm-1": 102, "symmetry": "B1 (∥ a)", "relative_intensity": 0, "raman_active": true, "kinetic_energy": "O 63%, Na 20%"}, {"frequency_cm-1": 108, "symmetry": "A1 (∥ c)", "relative_intensity": 0, "raman_active": true, "kinetic_energy": "Na 55%, O 34%"}, {"frequency_cm-1": 110, "symmetry": "B1 (∥ a)", "relative_intensity": 0, "raman_active": true, "kinetic_energy": "O 89%"}, {"frequency_cm-1": 118, "symmetry": "A1 (∥ c)", "relative_intensity": 0, "raman_active": true, "kinetic_energy": "O 56%, Na 29%"}, {"frequency_cm-1": 126, "symmetry": "B2 (∥ b)", "relative_intensity": 0, "raman_active": true, "kinetic_energy": "O 57%, P 22%, Na 19%"}, {"frequency_cm-1": 132, "symmetry": "B2 (∥ b)", "relative_intensity": 0, "raman_active": true, "kinetic_energy": "O 57%, Na 30%"}, {"frequency_cm-1": 133, "symmetry": "A1 (∥ c)", "relative_intensity": 0, "raman_active": true, "kinetic_energy": "Na 65%, O 30%"}, {"frequency_cm-1": 135, "symmetry": "A1 (∥ c)", "relative_intensity": 0, "raman_active": true, "kinetic_energy": "O 72%, Na 18%"}, {"frequency_cm-1": 136, "symmetry": "A2", "relative_intensity": null, "raman_active": true, "kinetic_energy": "O 94%"}, {"frequency_cm-1": 140, "symmetry": "B1 (∥ a)", "relative_intensity": 0, "raman_active": true, "kinetic_energy": "O 93%", "motion": "shifts H₂O groups"}, {"frequency_cm-1": 143, "symmetry": "A2", "relative_intensity": null, "raman_active": true, "kinetic_energy": "O 89%", "motion": "shifts H₂O groups"}, {"frequency_cm-1": 145, "symmetry": "B2 (∥ b)", "relative_intensity": 0, "raman_active": true, "kinetic_energy": "O 46%, Na 43%"}, {"frequency_cm-1": 152, "symmetry": "B1 (∥ a)", "relative_intensity": 0, "raman_active": true, "kinetic_energy": "O 71%, Na 22%", "motion": "shifts H₂O groups"}, {"frequency_cm-1": 154, "symmetry": "B2 (∥ b)", "relative_intensity": 0, "raman_active": true, "kinetic_energy": "O 53%, Na 34%"}, {"frequency_cm-1": 161, "symmetry": "A1 (∥ c)", "relative_intensity": 0, "raman_active": true, "kinetic_energy": "O 67%, Na 22%", "motion": "shifts H₂O groups"}, {"frequency_cm-1": 168, "symmetry": "A2", "relative_intensity": null, "raman_active": true, "kinetic_energy": "O 48%, Na 45%"}, {"frequency_cm-1": 177, "symmetry": "B1 (∥ a)", "relative_intensity": 0, "raman_active": true, "kinetic_energy": "O 65%, Na 24%"}, {"frequency_cm-1": 187, "symmetry": "B1 (∥ a)", "relative_intensity": 0, "raman_active": true, "kinetic_energy": "O 75%, Na 16%", "motion": "shifts H₂O groups"}, {"frequency_cm-1": 188, "symmetry": "B2 (∥ b)", "relative_intensity": 4, "raman_active": true, "kinetic_energy": "O 65%, Na 26%"}, {"frequency_cm-1": 194, "symmetry": "A1 (∥ c)", "relative_intensity": 0, "raman_active": true, "kinetic_energy": "O 77%, Na 16%", "motion": "shifts H₂O groups"}, {"frequency_cm-1": 198, "symmetry": "A2", "relative_intensity": null, "raman_active": true, "kinetic_energy": "O 81%", "motion": "shifts H₂O groups"}, {"frequency_cm-1": 204, "symmetry": "B2 (∥ b)", "relative_intensity": 1, "raman_active": true, "kinetic_energy": "O 63%, Na 28%", "motion": "shifts H₂O groups"}, {"frequency_cm-1": 206, "symmetry": "A2", "relative_intensity": null, "raman_active": true, "kinetic_energy": "O 67%, Na 27%", "motion": "shifts H₂O groups"}, {"frequency_cm-1": 208, "symmetry": "B1 (∥ a)", "relative_intensity": 0, "raman_active": true, "kinetic_energy": "O 85%"}, {"frequency_cm-1": 219, "symmetry": "A1 (∥ c)", "relative_intensity": 1, "raman_active": true, "kinetic_energy": "O 69%, Na 22%", "motion": "shifts H₂O groups"}, {"frequency_cm-1": 220, "symmetry": "B2 (∥ b)", "relative_intensity": 0, "raman_active": true, "kinetic_energy": "O 87%", "motion": "shifts H₂O groups"}, {"frequency_cm-1": 225, "symmetry": "B1 (∥ a)", "relative_intensity": 6, "raman_active": true, "kinetic_energy": "O 56%, Na 41%"}, {"frequency_cm-1": 232, "symmetry": "B2 (∥ b)", "relative_intensity": 0, "raman_active": true, "kinetic_energy": "O 79%", "motion": "shifts H₂O groups"}, {"frequency_cm-1": 235, "symmetry": "A2", "relative_intensity": null, "raman_active": true, "kinetic_energy": "O 91%", "motion": "shifts H₂O groups"}, {"frequency_cm-1": 238, "symmetry": "B2 (∥ b)", "relative_intensity": 0, "raman_active": true, "kinetic_energy": "O 48%, Na 47%"}, {"frequency_cm-1": 239, "symmetry": "A1 (∥ c)", "relative_intensity": 0, "raman_active": true, "kinetic_energy": "O 79%", "motion": "shifts H₂O groups"}, {"frequency_cm-1": 242, "symmetry": "A1 (∥ c)", "relative_intensity": 2, "raman_active": true, "kinetic_energy": "O 61%, Na 34%"}, {"frequency_cm-1": 248, "symmetry": "A2", "relative_intensity": null, "raman_active": true, "kinetic_energy": "O 62%, Na 31%", "motion": "shifts H₂O groups"}, {"frequency_cm-1": 251, "symmetry": "B2 (∥ b)", "relative_intensity": 1, "raman_active": true, "kinetic_energy": "O 78%", "motion": "shifts H₂O groups"}, {"frequency_cm-1": 254, "symmetry": "A1 (∥ c)", "relative_intensity": 0, "raman_active": true, "kinetic_energy": "O 60%, Na 27%", "motion": "shifts H₂O groups"}, {"frequency_cm-1": 265, "symmetry": "B2 (∥ b)", "relative_intensity": 0, "raman_active": true, "kinetic_energy": "O 80%", "motion": "shifts H₂O groups"}, {"frequency_cm-1": 270, "symmetry": "B1 (∥ a)", "relative_intensity": 0, "raman_active": true, "kinetic_energy": "O 81%", "motion": "shifts H₂O groups"}, {"frequency_cm-1": 271, "symmetry": "A2", "relative_intensity": null, "raman_active": true, "kinetic_energy": "O 83%", "motion": "shifts H₂O groups"}, {"frequency_cm-1": 274, "symmetry": "A1 (∥ c)", "relative_intensity": 0, "raman_active": true, "kinetic_energy": "O 86%", "motion": "shifts H₂O groups"}, {"frequency_cm-1": 276, "symmetry": "B1 (∥ a)", "relative_intensity": 1, "raman_active": true, "kinetic_energy": "O 86%"}, {"frequency_cm-1": 279, "symmetry": "A1 (∥ c)", "relative_intensity": 0, "raman_active": true, "kinetic_energy": "O 74%, Na 17%", "motion": "shifts H₂O groups"}, {"frequency_cm-1": 294, "symmetry": "B1 (∥ a)", "relative_intensity": 0, "raman_active": true, "kinetic_energy": "O 62%, Na 30%", "motion": "shifts H₂O groups"}, {"frequency_cm-1": 295, "symmetry": "B2 (∥ b)", "relative_intensity": 0, "raman_active": true, "kinetic_energy": "O 65%, Na 28%", "motion": "shifts H₂O groups"}, {"frequency_cm-1": 301, "symmetry": "A2", "relative_intensity": null, "raman_active": true, "kinetic_energy": "O 61%, Na 33%", "motion": "shifts H₂O groups"}, {"frequency_cm-1": 314, "symmetry": "A1 (∥ c)", "relative_intensity": 1, "raman_active": true, "kinetic_energy": "O 55%, Na 38%", "motion": "shifts H₂O groups"}, {"frequency_cm-1": 324, "symmetry": "B2 (∥ b)", "relative_intensity": 0, "raman_active": true, "kinetic_energy": "O 55%, Na 37%"}, {"frequency_cm-1": 451, "symmetry": "A2", "relative_intensity": null, "raman_active": true, "kinetic_energy": "O 80%", "motion": "bends HPO₃ groups"}, {"frequency_cm-1": 456, "symmetry": "B1 (∥ a)", "relative_intensity": 6, "raman_active": true, "kinetic_energy": "O 82%", "motion": "bends HPO₃ groups"}, {"frequency_cm-1": 471, "symmetry": "A1 (∥ c)", "relative_intensity": 1, "raman_active": true, "kinetic_energy": "O 78%", "motion": "bends HPO₃ groups"}, {"frequency_cm-1": 486, "symmetry": "B2 (∥ b)", "relative_intensity": 2, "raman_active": true, "kinetic_energy": "O 85%", "motion": "bends HPO₃ groups"}, {"frequency_cm-1": 536, "symmetry": "A1 (∥ c)", "relative_intensity": 8, "raman_active": true, "kinetic_energy": "O 47%, P 38%", "motion": "bends HPO₃ groups"}, {"frequency_cm-1": 545, "symmetry": "B2 (∥ b)", "relative_intensity": 0, "raman_active": true, "kinetic_energy": "O 45%, P 32%, H 23%", "motion": "bends HPO₃ groups"}, {"frequency_cm-1": 552, "symmetry": "B1 (∥ a)", "relative_intensity": 0, "raman_active": true, "kinetic_energy": "H 97%", "motion": "turns H₂O groups"}, {"frequency_cm-1": 585, "symmetry": "A2", "relative_intensity": null, "raman_active": true, "kinetic_energy": "H 95%", "motion": "turns H₂O groups"}, {"frequency_cm-1": 585, "symmetry": "B2 (∥ b)", "relative_intensity": 3, "raman_active": true, "kinetic_energy": "H 89%", "motion": "turns H₂O groups"}, {"frequency_cm-1": 609, "symmetry": "A2", "relative_intensity": null, "raman_active": true, "kinetic_energy": "H 97%", "motion": "turns H₂O groups"}, {"frequency_cm-1": 610, "symmetry": "B1 (∥ a)", "relative_intensity": 1, "raman_active": true, "kinetic_energy": "H 97%", "motion": "turns H₂O groups"}, {"frequency_cm-1": 617, "symmetry": "A1 (∥ c)", "relative_intensity": 11, "raman_active": true, "kinetic_energy": "H 89%", "motion": "turns H₂O groups"}, {"frequency_cm-1": 650, "symmetry": "B1 (∥ a)", "relative_intensity": 3, "raman_active": true, "kinetic_energy": "H 94%", "motion": "turns H₂O groups"}, {"frequency_cm-1": 658, "symmetry": "A1 (∥ c)", "relative_intensity": 10, "raman_active": true, "kinetic_energy": "H 93%", "motion": "turns H₂O groups"}, {"frequency_cm-1": 668, "symmetry": "A2", "relative_intensity": null, "raman_active": true, "kinetic_energy": "H 97%", "motion": "turns H₂O groups"}, {"frequency_cm-1": 670, "symmetry": "A2", "relative_intensity": null, "raman_active": true, "kinetic_energy": "H 93%", "motion": "turns H₂O groups"}, {"frequency_cm-1": 672, "symmetry": "B2 (∥ b)", "relative_intensity": 6, "raman_active": true, "kinetic_energy": "H 95%", "motion": "turns H₂O groups"}, {"frequency_cm-1": 680, "symmetry": "A2", "relative_intensity": null, "raman_active": true, "kinetic_energy": "H 95%", "motion": "turns H₂O groups"}, {"frequency_cm-1": 686, "symmetry": "B1 (∥ a)", "relative_intensity": 3, "raman_active": true, "kinetic_energy": "H 97%", "motion": "turns H₂O groups"}, {"frequency_cm-1": 700, "symmetry": "B1 (∥ a)", "relative_intensity": 26, "raman_active": true, "kinetic_energy": "H 96%", "motion": "turns H₂O groups"}, {"frequency_cm-1": 719, "symmetry": "A1 (∥ c)", "relative_intensity": 3, "raman_active": true, "kinetic_energy": "H 84%", "motion": "turns H₂O groups"}, {"frequency_cm-1": 724, "symmetry": "B2 (∥ b)", "relative_intensity": 0, "raman_active": true, "kinetic_energy": "H 88%", "motion": "turns H₂O groups"}, {"frequency_cm-1": 725, "symmetry": "A1 (∥ c)", "relative_intensity": 0, "raman_active": true, "kinetic_energy": "H 97%", "motion": "turns H₂O groups"}, {"frequency_cm-1": 738, "symmetry": "A2", "relative_intensity": null, "raman_active": true, "kinetic_energy": "H 95%", "motion": "turns H₂O groups"}, {"frequency_cm-1": 739, "symmetry": "B1 (∥ a)", "relative_intensity": 7, "raman_active": true, "kinetic_energy": "H 95%", "motion": "turns H₂O groups"}, {"frequency_cm-1": 752, "symmetry": "A2", "relative_intensity": null, "raman_active": true, "kinetic_energy": "H 97%", "motion": "turns H₂O groups"}, {"frequency_cm-1": 756, "symmetry": "B1 (∥ a)", "relative_intensity": 4, "raman_active": true, "kinetic_energy": "H 96%", "motion": "turns H₂O groups"}, {"frequency_cm-1": 767, "symmetry": "B2 (∥ b)", "relative_intensity": 0, "raman_active": true, "kinetic_energy": "H 90%", "motion": "turns H₂O groups"}, {"frequency_cm-1": 782, "symmetry": "A1 (∥ c)", "relative_intensity": 0, "raman_active": true, "kinetic_energy": "H 96%", "motion": "turns H₂O groups"}, {"frequency_cm-1": 802, "symmetry": "B2 (∥ b)", "relative_intensity": 3, "raman_active": true, "kinetic_energy": "H 95%", "motion": "turns H₂O groups"}, {"frequency_cm-1": 842, "symmetry": "A2", "relative_intensity": null, "raman_active": true, "kinetic_energy": "H 99%", "motion": "turns H₂O groups"}, {"frequency_cm-1": 844, "symmetry": "A1 (∥ c)", "relative_intensity": 3, "raman_active": true, "kinetic_energy": "H 93%", "motion": "turns H₂O groups"}, {"frequency_cm-1": 850, "symmetry": "B2 (∥ b)", "relative_intensity": 1, "raman_active": true, "kinetic_energy": "H 90%", "motion": "turns H₂O groups"}, {"frequency_cm-1": 851, "symmetry": "B1 (∥ a)", "relative_intensity": 0, "raman_active": true, "kinetic_energy": "H 98%", "motion": "turns H₂O groups"}, {"frequency_cm-1": 859, "symmetry": "B2 (∥ b)", "relative_intensity": 0, "raman_active": true, "kinetic_energy": "H 95%", "motion": "turns H₂O groups"}, {"frequency_cm-1": 875, "symmetry": "A1 (∥ c)", "relative_intensity": 2, "raman_active": true, "kinetic_energy": "H 94%", "motion": "turns H₂O groups"}, {"frequency_cm-1": 971, "symmetry": "A1 (∥ c)", "relative_intensity": 5, "raman_active": true, "kinetic_energy": "O 83%", "motion": "stretches P–O symmetrically"}, {"frequency_cm-1": 984, "symmetry": "B2 (∥ b)", "relative_intensity": 0, "raman_active": true, "kinetic_energy": "O 80%", "motion": "stretches P–O symmetrically"}, {"frequency_cm-1": 1034, "symmetry": "B1 (∥ a)", "relative_intensity": 17, "raman_active": true, "kinetic_energy": "O 51%, H 27%, P 22%", "motion": "stretches P–O antisymmetrically"}, {"frequency_cm-1": 1037, "symmetry": "A2", "relative_intensity": null, "raman_active": true, "kinetic_energy": "H 81%, O 19%", "motion": "bends HPO₃ groups"}, {"frequency_cm-1": 1040, "symmetry": "B1 (∥ a)", "relative_intensity": 20, "raman_active": true, "kinetic_energy": "H 66%, P 24%", "motion": "bends HPO₃ groups"}, {"frequency_cm-1": 1047, "symmetry": "A1 (∥ c)", "relative_intensity": 0, "raman_active": true, "kinetic_energy": "H 90%", "motion": "bends HPO₃ groups"}, {"frequency_cm-1": 1048, "symmetry": "B2 (∥ b)", "relative_intensity": 0, "raman_active": true, "kinetic_energy": "H 90%", "motion": "bends HPO₃ groups"}, {"frequency_cm-1": 1053, "symmetry": "A2", "relative_intensity": null, "raman_active": true, "kinetic_energy": "P 45%, O 42%", "motion": "stretches P–O antisymmetrically"}, {"frequency_cm-1": 1099, "symmetry": "B2 (∥ b)", "relative_intensity": 31, "raman_active": true, "kinetic_energy": "O 51%, P 44%", "motion": "stretches P–O antisymmetrically"}, {"frequency_cm-1": 1102, "symmetry": "A1 (∥ c)", "relative_intensity": 0, "raman_active": true, "kinetic_energy": "O 52%, P 44%", "motion": "stretches P–O antisymmetrically"}, {"frequency_cm-1": 1644, "symmetry": "A2", "relative_intensity": null, "raman_active": true, "kinetic_energy": "H 94%", "motion": "bends H₂O groups"}, {"frequency_cm-1": 1647, "symmetry": "A1 (∥ c)", "relative_intensity": 0, "raman_active": true, "kinetic_energy": "H 94%", "motion": "bends H₂O groups"}, {"frequency_cm-1": 1655, "symmetry": "B1 (∥ a)", "relative_intensity": 0, "raman_active": true, "kinetic_energy": "H 94%", "motion": "bends H₂O groups"}, {"frequency_cm-1": 1662, "symmetry": "B2 (∥ b)", "relative_intensity": 0, "raman_active": true, "kinetic_energy": "H 94%", "motion": "bends H₂O groups"}, {"frequency_cm-1": 1675, "symmetry": "A1 (∥ c)", "relative_intensity": 0, "raman_active": true, "kinetic_energy": "H 94%", "motion": "bends H₂O groups"}, {"frequency_cm-1": 1676, "symmetry": "B2 (∥ b)", "relative_intensity": 10, "raman_active": true, "kinetic_energy": "H 94%", "motion": "bends H₂O groups"}, {"frequency_cm-1": 1683, "symmetry": "B1 (∥ a)", "relative_intensity": 0, "raman_active": true, "kinetic_energy": "H 94%", "motion": "bends H₂O groups"}, {"frequency_cm-1": 1693, "symmetry": "A2", "relative_intensity": null, "raman_active": true, "kinetic_energy": "H 94%", "motion": "bends H₂O groups"}, {"frequency_cm-1": 1708, "symmetry": "B2 (∥ b)", "relative_intensity": 0, "raman_active": true, "kinetic_energy": "H 94%", "motion": "bends H₂O groups"}, {"frequency_cm-1": 1714, "symmetry": "A1 (∥ c)", "relative_intensity": 4, "raman_active": true, "kinetic_energy": "H 94%", "motion": "bends H₂O groups"}, {"frequency_cm-1": 2397, "symmetry": "A1 (∥ c)", "relative_intensity": 8, "raman_active": true, "kinetic_energy": "H 97%", "motion": "stretches P–H"}, {"frequency_cm-1": 2401, "symmetry": "B2 (∥ b)", "relative_intensity": 0, "raman_active": true, "kinetic_energy": "H 97%", "motion": "stretches P–H"}, {"frequency_cm-1": 3377, "symmetry": "B1 (∥ a)", "relative_intensity": 70, "raman_active": true, "kinetic_energy": "H 92%", "motion": "stretches O–H antisymmetrically"}, {"frequency_cm-1": 3377, "symmetry": "A1 (∥ c)", "relative_intensity": 4, "raman_active": true, "kinetic_energy": "H 96%", "motion": "stretches O–H symmetrically"}, {"frequency_cm-1": 3380, "symmetry": "A2", "relative_intensity": null, "raman_active": true, "kinetic_energy": "H 92%", "motion": "stretches O–H antisymmetrically"}, {"frequency_cm-1": 3382, "symmetry": "B2 (∥ b)", "relative_intensity": 19, "raman_active": true, "kinetic_energy": "H 96%", "motion": "stretches O–H symmetrically"}, {"frequency_cm-1": 3422, "symmetry": "A2", "relative_intensity": null, "raman_active": true, "kinetic_energy": "H 95%", "motion": "stretches O–H"}, {"frequency_cm-1": 3422, "symmetry": "B1 (∥ a)", "relative_intensity": 18, "raman_active": true, "kinetic_energy": "H 95%", "motion": "stretches O–H"}, {"frequency_cm-1": 3437, "symmetry": "B1 (∥ a)", "relative_intensity": 6, "raman_active": true, "kinetic_energy": "H 96%", "motion": "stretches O–H symmetrically"}, {"frequency_cm-1": 3444, "symmetry": "A2", "relative_intensity": null, "raman_active": true, "kinetic_energy": "H 94%", "motion": "stretches O–H"}, {"frequency_cm-1": 3447, "symmetry": "A1 (∥ c)", "relative_intensity": 22, "raman_active": true, "kinetic_energy": "H 94%", "motion": "stretches O–H"}, {"frequency_cm-1": 3454, "symmetry": "B2 (∥ b)", "relative_intensity": 6, "raman_active": true, "kinetic_energy": "H 96%", "motion": "stretches O–H symmetrically"}, {"frequency_cm-1": 3460, "symmetry": "A1 (∥ c)", "relative_intensity": 100, "raman_active": true, "kinetic_energy": "H 94%", "motion": "stretches O–H"}, {"frequency_cm-1": 3469, "symmetry": "A2", "relative_intensity": null, "raman_active": true, "kinetic_energy": "H 93%", "motion": "stretches O–H"}, {"frequency_cm-1": 3476, "symmetry": "B2 (∥ b)", "relative_intensity": 74, "raman_active": true, "kinetic_energy": "H 95%", "motion": "stretches O–H"}, {"frequency_cm-1": 3478, "symmetry": "A1 (∥ c)", "relative_intensity": 13, "raman_active": true, "kinetic_energy": "H 94%", "motion": "stretches O–H"}, {"frequency_cm-1": 3480, "symmetry": "B1 (∥ a)", "relative_intensity": 8, "raman_active": true, "kinetic_energy": "H 93%", "motion": "stretches O–H"}, {"frequency_cm-1": 3491, "symmetry": "B2 (∥ b)", "relative_intensity": 45, "raman_active": true, "kinetic_energy": "H 93%", "motion": "stretches O–H antisymmetrically"}, {"frequency_cm-1": 3524, "symmetry": "A2", "relative_intensity": null, "raman_active": true, "kinetic_energy": "H 94%", "motion": "stretches O–H"}, {"frequency_cm-1": 3543, "symmetry": "B1 (∥ a)", "relative_intensity": 29, "raman_active": true, "kinetic_energy": "H 93%", "motion": "stretches O–H antisymmetrically"}, {"frequency_cm-1": 3546, "symmetry": "A1 (∥ c)", "relative_intensity": 2, "raman_active": true, "kinetic_energy": "H 95%", "motion": "stretches O–H"}, {"frequency_cm-1": 3580, "symmetry": "B2 (∥ b)", "relative_intensity": 29, "raman_active": true, "kinetic_energy": "H 94%", "motion": "stretches O–H"}]}, "structure": {"cell": {"a": 7.061, "b": 6.401, "c": 8.981}, "sites": [["Na", "2a", 0, 0.0076, 0], ["Na", "2a", 0, 0.963, 0.424], ["H", "2a", 0, 0.3972, 0.4972], ["H", "4b", 0.1113, 0.6841, 0.1935], ["H", "4b", 0.1673, 0.9453, 0.7569], ["H", "4b", 0.2169, 0.3454, 0.8977], ["H", "4b", 0.208, 0.7137, 0.7969], ["H", "4b", 0.2517, 0.3651, 0.0683], ["P", "2a", 0, 0.3527, 0.6512], ["O", "2a", 0, 0.1162, 0.6669], ["O", "2a", 0, 0.776, 0.192], ["O", "4b", 0.1796, 0.4557, 0.7141], ["O", "4b", 0.2304, 0.8565, 0.8307], ["O", "4b", 0.2371, 0.2631, 0.9882]], "relaxed_in": "r²SCAN+rVV10", "starting_structure": "a measured one from the Crystallography Open Database"}, "ground_state": {"method": "r²SCAN+rVV10", "program": "dft", "energy_above_hull_meV_per_atom": 10, "magnetic_order": "none"}, "notes_on_the_results": {"notes": ["The Born charges, as means over directions and each element's atoms, are 1.05 for Na, 0.49 for H, 2.67 for P and −1.27 for O. A line's dipole needn't follow from the mean Born charges, since their principal values run from −0.41 to 1.24 for H, from 1.82 to 3.18 for P and from −2.46 to −0.78 for O.", "The remaining notes are on the crystal's structure and ground state.", "Its volume ends 5% smaller than in the measured structure from which it began. The calculation leaves out thermal and zero-point expansion."]}, "run_times": {"this_property": ["r²SCAN+rVV10 finite-difference Γ-point phonons with their ground state (44 atoms, 24 k-points): 3.1 min on 16 vCPUs (AMD EPYC).", "r²SCAN DFPT permittivity and Born charges with their ground state (44 atoms, 24 k-points, further k-points of its own for the field's response): 19 s on 16 vCPUs (AMD EPYC).", "Together these used 55 vCPU-minutes."]}}